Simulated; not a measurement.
{"material": "AgTaO₃/BaTiO₃ on AgTaO₃(001)", "family": "junctions of perovskite oxides", "design": {"substrate": "AgTaO3", "face": "001", "first": "AgTaO3", "second": "BaTiO3"}, "junction": "AgTaO₃/BaTiO₃ on AgTaO₃(001)", "structure": "perovskite", "substrate": "AgTaO₃", "face": "(001)", "method": {"program": "dft", "version": "0.2.0 for most permittivities and relaxations of superlattices", "settings": "PAW at 520 eV. Each layer is relaxed in r²SCAN as a strained bulk crystal. Its band edges are those of a dielectric-dependent hybrid, which is PBE0 with its share of exact exchange set once to the inverse of the layer's electronic permittivity in r²SCAN. r²SCAN adds the shifts from a finer k-mesh and from spin–orbit coupling. The potentials at the atoms of an r²SCAN superlattice line up the two layers, whose middles are held while the interfaces relax, and the barriers are the mean of its two interfaces'."}, "check_against_measurements": {"summary": "The barrier for holes was compared with five measured junctions (Schafranek et al., 2011; Treske et al., 2015; Baniecki et al., 2017; Kim et al., 2019; Hoffmann et al., 2026), which are too few for a verdict. Two of the five are photoemission values that their authors think 0.3 and 0.4 eV too small, and two more junctions were left out since laboratories disagree. Its mean error was 0.58 eV in a value, more than the measured values' mean size of 0.34 eV, and 0.43 eV in a change between two junctions, which beats predicting no change (0.73 eV) only through one of the five. Two barriers calculated as 1.1 eV were measured as 0.16 and 0.30 eV, and one calculated as −0.54 eV as 0.15 eV. HSE06, which hadn't been chosen beforehand, did better on the same five, with 0.37 eV in a value and 0.16 eV in a change. The barrier for electrons did worse than predicting no change, with a mean error of 1.2 eV on six junctions, whose values were derived from valence offsets and gaps, or from tunnelling fits that their authors call underestimates (Kim et al., 2017 and 2019; Cho et al., 2021). Alloys and the gaps are unchecked.", "properties": {"barrier for holes": {"bar": "missed, with too few cases, an error in a change of 0.43 eV, against a bar of 0.35 and 0.73 for predicting no change, and an error in a value of 0.58 eV, against a bar of 0.17", "least_change_taken_as_resolved": "0.75 eV"}}, "failed": {"barrier for electrons": "an error in a change of 0.83 eV, against a bar of 0.13 and 0.27 for predicting no change"}}, "warnings": "An alloy is one small ordered cell, the interfaces are undoped, and the atoms don't vibrate. Whether a layer could be grown, or would relax its strain, separate or take another structure, is untested. Each bulk layer keeps a centre of inversion, so a ferroelectric is calculated unpolarised. The superlattice's free planes can polarise. In five junctions with a titanate, barring their moves in the plane changed the r²SCAN line-up by up to 0.05 eV. Relaxed in the DFT code's r²SCAN, eleven alloys' lattice constants lay from 0.1% below to 0.8% above the interpolated ones, so an alloy's strains can be out by that much. Two B cations in equal amounts are in rock-salt order, whose gap may be far from a random alloy's. The layers share an AO plane at one interface and a BO₂ plane at the other, and the barriers are the mean of the two. Those planes leave no charge even where the cations' valences differ, so any electron gas is left out.", "definitions": "The barrier for electrons is the second layer's conduction edge less the first's, and that for holes is the first's valence edge less the second's. Of the four methods, the last is the result, and the only one that the check against measurements speaks of. The substrate only sets the lattice in the plane. Strain is positive under tension, against a lattice that in an alloy is interpolated linearly between calculated ones.", "barriers_from_the_first_layer_into_the_second_eV": {"r²SCAN": {"electrons": -0.395, "holes": 0.243}, "HSE06": {"electrons": -0.34, "holes": 0.143}, "dielectric-dependent hybrid": {"electrons": -0.387, "holes": 0.164}, "that hybrid with spin–orbit coupling": {"electrons": -0.38, "holes": 0.253}}, "calculated_alignment": "staggered (type II)", "layers": [{"material": "AgTaO₃", "is_an_ordered_model_of_an_alloy": false, "strains_along_the_cell_vectors_in_the_plane_percent": [0.0, 0.0], "principal_strains_in_the_plane_percent": [0.0, 0.0], "strain_along_the_growth_percent": 0.07, "mean_bonds_A": {"Ta–O": 1.99}, "mean_B_O_B_angles_degrees": {"in the plane": 161.3, "across the plane": 162.3}, "electronic_permittivity_r2scan": 5.93, "share_of_exact_exchange": 0.169, "orbitals_of_the_edges_r2scan": {"valence": {"O 2p": 0.436, "Ag 4d": 0.559}, "conduction": {"Ta 5d": 1.0}}, "gap_eV": {"r²SCAN": 2.314, "HSE06": 3.42, "dielectric-dependent hybrid": 3.431, "that hybrid with spin–orbit coupling": 3.324}, "structure_before_relaxing_A": {"symbols": ["O", "O", "O", "O", "O", "O", "O", "O", "O", "O", "O", "O", "Ta", "Ta", "Ta", "Ta", "Ag", "Ag", "Ag", "Ag"], "cell": [[5.554, 0.0, 0.0], [0.0, 5.554, 0.0], [0.0, 0.0, 7.854]], "positions": [[1.24965, 1.52735, -0.196364], [4.02665, 1.24965, 0.196364], [1.52735, 4.30435, -0.196364], [4.30435, 4.02665, 0.196364], [0.277681, 0.0, 1.9635], [2.499319, 2.777, 1.9635], [1.52735, 1.24965, 4.123364], [4.30435, 1.52735, 3.730636], [1.24965, 4.02665, 4.123364], [4.02665, 4.30435, 3.730636], [-0.277681, 0.0, 5.8905], [3.054681, 2.777, 5.8905], [0.0, 0.0, 0.0], [2.777, 2.777, 0.0], [0.0, 0.0, 3.927], [2.777, 2.777, 3.927], [2.777, 0.0, 1.9635], [0.0, 2.777, 1.9635], [2.777, 0.0, 5.8905], [0.0, 2.777, 5.8905]]}, "structure_after_relaxing_A": {"symbols": ["O", "O", "O", "O", "O", "O", "O", "O", "O", "O", "O", "O", "Ta", "Ta", "Ta", "Ta", "Ag", "Ag", "Ag", "Ag"], "cell": [[5.554, 0.0, 0.0], [0.0, 5.554, 0.0], [0.0, 0.131086, 7.859649]], "positions": [[1.218605, 1.688135, 7.64296], [3.995605, 1.219952, 0.21669], [1.558395, 4.465135, 7.64296], [4.335395, 3.996952, 0.21669], [0.306145, 0.032772, 1.964912], [2.470855, 2.809772, 1.964912], [1.558395, 1.285495, 4.146514], [4.335395, 1.622592, 3.713135], [1.218605, 4.062495, 4.146514], [3.995605, 4.399592, 3.713135], [5.247855, 0.098315, 5.894737], [3.083145, 2.875315, 5.894737], [0.0, -0.0, 0.0], [2.777, 2.777, -0.0], [0.0, 0.065543, 3.929825], [2.777, 2.842543, 3.929825], [2.769594, 0.032772, 1.964912], [0.007406, 2.809772, 1.964912], [2.784406, 0.098315, 5.894737], [-0.007406, 2.875315, 5.894737]]}}, {"material": "BaTiO₃", "is_an_ordered_model_of_an_alloy": false, "strains_along_the_cell_vectors_in_the_plane_percent": [-1.68, -1.68], "principal_strains_in_the_plane_percent": [-1.68, -1.68], "strain_along_the_growth_percent": 1.27, "mean_bonds_A": {"Ti–O": 1.983}, "mean_B_O_B_angles_degrees": {"in the plane": 180.0, "across the plane": 180.0}, "electronic_permittivity_r2scan": 6.01, "share_of_exact_exchange": 0.166, "orbitals_of_the_edges_r2scan": {"valence": {"O 2p": 1.0}, "conduction": {"Ti 3d": 1.0}}, "gap_eV": {"r²SCAN": 2.162, "HSE06": 3.224, "dielectric-dependent hybrid": 3.208, "that hybrid with spin–orbit coupling": 3.197}, "structure_before_relaxing_A": {"symbols": ["O", "O", "O", "O", "O", "O", "O", "O", "O", "O", "O", "O", "Ti", "Ti", "Ti", "Ti", "Ba", "Ba", "Ba", "Ba"], "cell": [[5.554, 0.0, 0.0], [0.0, 5.554, 0.0], [0.0, 0.0, 8.069702]], "positions": [[1.24965, 1.52735, -0.201765], [4.02665, 1.24965, 0.201765], [1.52735, 4.30435, -0.201765], [4.30435, 4.02665, 0.201765], [0.277669, 0.0, 2.017425], [2.499331, 2.777, 2.017425], [1.24965, 1.52735, 4.236616], [4.02665, 1.24965, 3.833086], [1.52735, 4.30435, 4.236616], [4.30435, 4.02665, 3.833086], [-0.277669, 0.0, 6.052276], [3.054669, 2.777, 6.052276], [0.0, 0.0, 0.0], [2.777, 2.777, 0.0], [0.0, 0.0, 4.034851], [2.777, 2.777, 4.034851], [2.777, 0.0, 2.017425], [0.0, 2.777, 2.017425], [2.777, 0.0, 6.052276], [0.0, 2.777, 6.052276]]}, "structure_after_relaxing_A": {"symbols": ["O", "O", "O", "O", "O", "O", "O", "O", "O", "O", "O", "O", "Ti", "Ti", "Ti", "Ti", "Ba", "Ba", "Ba", "Ba"], "cell": [[5.554, 0.0, 0.0], [0.0, 5.554, 0.0], [0.0, 0.0, 8.089471]], "positions": [[1.388503, 1.388509, 8.089481], [4.165503, 1.388491, -9e-06], [1.388497, 4.165509, 8.089481], [4.165497, 4.165491, -9e-06], [-1.2e-05, 1.5e-05, 2.022368], [2.777012, 2.777015, 2.022368], [1.388503, 1.388509, 4.044726], [4.165503, 1.388491, 4.044745], [1.388497, 4.165509, 4.044726], [4.165497, 4.165491, 4.044745], [5.554012, -1.5e-05, 6.067104], [2.776988, 2.776985, 6.067104], [0.0, 0.0, -0.0], [2.777, 2.777, -0.0], [0.0, 0.0, 4.044736], [2.777, 2.777, 4.044736], [2.777008, 2.5e-05, 2.022368], [-8e-06, 2.777025, 2.022368], [2.776992, -2.5e-05, 6.067104], [8e-06, 2.776975, 6.067104]]}}], "superlattice": {"thicknesses_A": {"AgTaO₃": 21.6, "BaTiO₃": 26.3}, "atoms_held": [1, 3, 6, 8, 11, 14, 17, 20, 23, 26, 29, 31, 34, 36, 39, 42, 45, 48, 51, 53, 56, 59, 63, 66, 70, 73, 76, 79, 82, 85, 89, 92, 95, 98, 102, 105, 108, 111, 115, 118], "structure_before_relaxing_A": {"symbols": ["O", "O", "O", "O", "O", "O", "O", "O", "O", "O", "O", "O", "O", "O", "O", "O", "O", "O", "O", "O", "O", "O", "O", "O", "O", "O", "O", "O", "O", "O", "O", "O", "O", "Ta", "Ta", "Ta", "Ta", "Ta", "Ta", "Ta", "Ta", "Ta", "Ta", "Ta", "Ag", "Ag", "Ag", "Ag", "Ag", "Ag", "Ag", "Ag", "Ag", "Ag", "Ag", "O", "O", "O", "O", "O", "O", "O", "O", "O", "O", "O", "O", "O", "O", "O", "O", "O", "O", "O", "O", "O", "O", "O", "O", "O", "O", "O", "O", "O", "O", "O", "O", "O", "O", "O", "O", "O", "O", "O", "Ti", "Ti", "Ti", "Ti", "Ti", "Ti", "Ti", "Ti", "Ti", "Ti", "Ti", "Ti", "Ti", "Ba", "Ba", "Ba", "Ba", "Ba", "Ba", "Ba", "Ba", "Ba", "Ba", "Ba", "Ba", "Ba"], "cell": [[5.554, 0.0, 0.0], [0.0, 5.554, 0.0], [0.0, 0.360487, 47.904816]], "positions": [[1.218605, 1.917535, 47.688126], [1.218605, 1.688135, 7.64296], [1.218605, 1.819221, 15.502609], [3.995605, 1.351038, 8.076339], [3.995605, 1.482124, 15.935988], [1.558395, 4.694535, 47.688126], [1.558395, 4.465135, 7.64296], [1.558395, 4.596221, 15.502609], [4.335395, 4.128038, 8.076339], [4.335395, 4.259124, 15.935988], [0.306145, 0.032772, 1.964912], [0.306145, 0.163858, 9.824561], [0.306145, 0.294944, 17.68421], [2.470855, 2.809772, 1.964912], [2.470855, 2.940858, 9.824561], [2.470855, 3.071944, 17.68421], [1.558395, 1.285495, 4.146514], [1.558395, 1.416581, 12.006163], [1.558395, 1.547667, 19.865812], [4.335395, 1.622592, 3.713135], [4.335395, 1.753678, 11.572784], [4.335395, 1.884764, 19.432433], [1.218605, 4.062495, 4.146514], [1.218605, 4.193581, 12.006163], [1.218605, 4.324667, 19.865812], [3.995605, 4.399592, 3.713135], [3.995605, 4.530678, 11.572784], [3.995605, 4.661764, 19.432433], [5.247855, 0.098315, 5.894737], [5.247855, 0.229401, 13.754386], [3.083145, 2.875315, 5.894737], [3.083145, 3.006401, 13.754386], [3.083145, 3.137487, 21.614035], [0.0, -0.0, -0.0], [0.0, 0.131086, 7.859649], [0.0, 0.262172, 15.719298], [2.777, 2.908086, 7.859649], [2.777, 3.039172, 15.719298], [0.0, 0.065543, 3.929825], [0.0, 0.196629, 11.789474], [0.0, 0.327715, 19.649123], [2.777, 2.842543, 3.929825], [2.777, 2.973629, 11.789474], [2.777, 3.104715, 19.649123], [2.769594, 0.032772, 1.964912], [2.769594, 0.163858, 9.824561], [2.769594, 0.294944, 17.68421], [0.007406, 2.809772, 1.964912], [0.007406, 2.940858, 9.824561], [0.007406, 3.071944, 17.68421], [2.784406, 0.098315, 5.894737], [2.784406, 0.229401, 13.754386], [5.546594, 2.875315, 5.894737], [5.546594, 3.006401, 13.754386], [5.546594, 3.137487, 21.614035], [1.388503, 1.748996, 23.636412], [1.388503, 1.748996, 31.725883], [1.388503, 1.748996, 39.815354], [4.165503, 1.748978, 23.636393], [4.165503, 1.748978, 31.725864], [4.165503, 1.748978, 39.815335], [4.165503, 1.748978, 47.904806], [1.388497, 4.525996, 23.636412], [1.388497, 4.525996, 31.725883], [1.388497, 4.525996, 39.815354], [4.165497, 4.525978, 23.636393], [4.165497, 4.525978, 31.725864], [4.165497, 4.525978, 39.815335], [4.165497, 4.525978, 47.904806], [5.553988, 0.360502, 25.65877], [5.553988, 0.360502, 33.748241], [5.553988, 0.360502, 41.837712], [2.777012, 3.137502, 25.65877], [2.777012, 3.137502, 33.748241], [2.777012, 3.137502, 41.837712], [1.388503, 1.748996, 27.681128], [1.388503, 1.748996, 35.770599], [1.388503, 1.748996, 43.86007], [4.165503, 1.748978, 27.681147], [4.165503, 1.748978, 35.770618], [4.165503, 1.748977, 43.860089], [1.388497, 4.525996, 27.681128], [1.388497, 4.525996, 35.770599], [1.388497, 4.525996, 43.86007], [4.165497, 4.525978, 27.681147], [4.165497, 4.525978, 35.770618], [4.165497, 4.525978, 43.860089], [1.2e-05, 0.360471, 21.614035], [1.2e-05, 0.360471, 29.703506], [1.2e-05, 0.360471, 37.792977], [1.2e-05, 0.360471, 45.882448], [2.776988, 3.137472, 29.703506], [2.776988, 3.137471, 37.792977], [2.776988, 3.137471, 45.882448], [-0.0, 0.360486, 23.636402], [-0.0, 0.360486, 31.725873], [-0.0, 0.360486, 39.815344], [2.777, 3.137486, 23.636402], [2.777, 3.137486, 31.725873], [2.777, 3.137486, 39.815344], [2.777, 2.777, -0.0], [-0.0, 0.360486, 27.681138], [-0.0, 0.360486, 35.770609], [-0.0, 0.360486, 43.86008], [2.777, 3.137486, 27.681138], [2.777, 3.137486, 35.770609], [2.777, 3.137486, 43.86008], [2.777008, 0.360512, 25.65877], [2.777008, 0.360512, 33.748241], [2.777008, 0.360512, 41.837712], [5.553992, 3.137512, 25.65877], [5.553992, 3.137512, 33.748241], [5.553992, 3.137512, 41.837712], [2.776992, 0.360462, 21.614035], [2.776992, 0.360462, 29.703506], [2.776992, 0.360462, 37.792977], [2.776992, 0.360462, 45.882448], [8e-06, 3.137462, 29.703506], [8e-06, 3.137461, 37.792977], [8e-06, 3.137462, 45.882448]]}, "structure_after_relaxing_A": {"symbols": ["O", "O", "O", "O", "O", "O", "O", "O", "O", "O", "O", "O", "O", "O", "O", "O", "O", "O", "O", "O", "O", "O", "O", "O", "O", "O", "O", "O", "O", "O", "O", "O", "O", "Ta", "Ta", "Ta", "Ta", "Ta", "Ta", "Ta", "Ta", "Ta", "Ta", "Ta", "Ag", "Ag", "Ag", "Ag", "Ag", "Ag", "Ag", "Ag", "Ag", "Ag", "Ag", "O", "O", "O", "O", "O", "O", "O", "O", "O", "O", "O", "O", "O", "O", "O", "O", "O", "O", "O", "O", "O", "O", "O", "O", "O", "O", "O", "O", "O", "O", "O", "O", "O", "O", "O", "O", "O", "O", "O", "Ti", "Ti", "Ti", "Ti", "Ti", "Ti", "Ti", "Ti", "Ti", "Ti", "Ti", "Ti", "Ti", "Ba", "Ba", "Ba", "Ba", "Ba", "Ba", "Ba", "Ba", "Ba", "Ba", "Ba", "Ba", "Ba"], "cell": [[5.554, 0.0, 0.0], [0.0, 5.554, 0.0], [0.0, 0.360487, 47.904816]], "positions": [[1.414805, 1.759918, 47.808322], [1.218605, 1.688135, 7.64296], [1.194557, 1.842874, 15.540324], [3.995605, 1.351038, 8.076339], [3.972462, 1.455854, 15.928773], [1.41567, 4.511927, 47.804645], [1.558395, 4.465135, 7.64296], [1.584277, 4.618574, 15.500194], [4.335395, 4.128038, 8.076339], [4.368478, 4.226957, 15.898226], [0.243335, -0.011558, 2.004415], [0.306145, 0.163858, 9.824561], [0.239844, 0.267837, 17.678304], [2.555742, 2.772959, 1.993998], [2.470855, 2.940858, 9.824561], [2.537457, 3.150977, 17.674409], [1.598142, 1.263455, 4.137754], [1.558395, 1.416581, 12.006163], [1.563312, 1.550762, 19.692945], [4.38571, 1.677292, 3.74633], [4.335395, 1.753678, 11.572784], [4.317883, 1.876901, 19.53635], [1.189742, 4.037259, 4.138748], [1.218605, 4.193581, 12.006163], [1.216421, 4.329465, 19.847997], [3.953213, 4.455392, 3.745473], [3.995605, 4.530678, 11.572784], [3.97484, 4.692586, 19.544038], [5.250295, 0.086491, 5.905493], [5.247855, 0.229401, 13.754386], [3.088302, 2.866752, 5.904463], [3.083145, 3.006401, 13.754386], [2.906485, 3.095532, 21.625834], [-0.015232, 0.015346, 0.049617], [0.0, 0.131086, 7.859649], [0.015783, 0.21046, 15.712962], [2.777, 2.908086, 7.859649], [2.786808, 2.992166, 15.720454], [0.012732, 0.159043, 3.953812], [0.0, 0.196629, 11.789474], [0.001856, 0.311935, 19.6536], [2.775175, 2.937353, 3.957107], [2.777, 2.973629, 11.789474], [2.763456, 3.092314, 19.65829], [2.799185, 0.089975, 1.912924], [2.769594, 0.163858, 9.824561], [2.767716, 0.264891, 17.65827], [-0.032507, 2.856899, 1.908136], [0.007406, 2.940858, 9.824561], [0.005809, 3.042235, 17.702101], [2.787176, 0.117963, 5.907816], [2.784406, 0.229401, 13.754386], [5.550836, 2.89358, 5.906743], [5.546594, 3.006401, 13.754386], [5.525681, 3.109048, 21.862786], [1.435443, 1.739534, 23.66378], [1.388503, 1.748996, 31.725883], [1.367597, 1.735905, 39.805677], [4.193528, 1.710941, 23.703443], [4.165503, 1.748978, 31.725864], [4.163707, 1.73825, 39.808714], [4.162822, 1.758408, 47.968522], [1.439009, 4.507099, 23.646995], [1.388497, 4.525996, 31.725883], [1.368084, 4.533895, 39.805286], [4.211632, 4.523343, 23.681932], [4.165497, 4.525978, 31.725864], [4.162859, 4.531067, 39.808616], [4.168807, 4.504745, 47.96835], [5.568904, 0.346112, 25.680968], [5.553988, 0.360502, 33.748241], [5.558489, 0.362861, 41.86871], [2.773944, 3.129701, 25.667456], [2.777012, 3.137502, 33.748241], [2.771224, 3.140291, 41.765534], [1.359732, 1.739452, 27.695933], [1.388503, 1.748996, 35.770599], [1.398198, 1.760012, 43.861474], [4.134767, 1.748886, 27.691179], [4.165503, 1.748978, 35.770618], [4.180019, 1.757404, 43.839512], [1.358334, 4.523554, 27.698608], [1.388497, 4.525996, 35.770599], [1.394564, 4.541411, 43.861605], [4.135236, 4.515013, 27.693093], [4.165497, 4.525978, 35.770618], [4.181109, 4.543815, 43.840044], [-0.051141, 0.399923, 21.626782], [-0.005436, 0.357, 29.713391], [1.2e-05, 0.360471, 37.792977], [-0.036352, 0.363284, 45.950497], [2.77348, 3.132962, 29.707244], [2.776988, 3.137471, 37.792977], [2.809416, 3.141581, 45.810087], [-0.075738, 0.34488, 23.667982], [0.0, 0.360486, 31.725873], [0.016696, 0.365419, 39.750507], [2.708925, 3.111725, 23.677087], [2.777, 3.137486, 31.725873], [2.794937, 3.143396, 39.85509], [2.709334, 2.797227, 0.157139], [0.05564, 0.347702, 27.690819], [0.0, 0.360486, 35.770609], [-0.025304, 0.346193, 43.760357], [2.830448, 3.124951, 27.702059], [2.777, 3.137486, 35.770609], [2.756202, 3.122652, 43.944319], [2.776094, 0.345116, 25.687831], [2.777008, 0.360512, 33.748241], [2.773533, 0.360503, 41.824872], [5.551758, 3.125018, 25.658627], [5.553992, 3.137512, 33.748241], [5.553727, 3.136339, 41.824785], [2.763461, 0.321191, 21.751554], [2.785387, 0.355568, 29.714525], [2.776992, 0.360462, 37.792977], [2.769893, 0.361933, 45.861272], [0.008102, 3.132509, 29.712233], [8e-06, 3.137461, 37.792977], [-0.014003, 3.140847, 45.863453]]}}, "run_times": ["r²SCAN relaxation of a strained layer in the DFT code, 4 runs (20 atoms): 20 to 52 s each on 16 vCPUs (AMD EPYC, Intel Xeon).", "r²SCAN bands and permittivity of a strained layer in the DFT code, 2 runs (20 atoms): 38 to 118 s each on 16 vCPUs (AMD EPYC, Intel Xeon).", "r²SCAN, HSE06, dielectric-dependent hybrid and spin–orbit levels of a strained layer in the DFT code, 2 runs (20 atoms): 158 to 175 s each on 16 vCPUs (AMD EPYC, Intel Xeon).", "r²SCAN relaxation of the superlattice (120 atoms): 867 s on 16 vCPUs (Intel Xeon)."]}